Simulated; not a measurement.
{"formula": "Sr3Ni2In3", "space_group": "C2/m", "property": "plasma frequency and Fermi velocity", "method": {"name": "r²SCAN", "program": "The DFT code and BoltzTraP2 26.3.1", "known_error": "In our tests on 28 metals, its plasma frequencies missed the measured ones by 13% in the median and were mostly too high, most of all in the magnets Fe and FeSn, at 1.7 and 2.6 times the measured."}, "notes": ["BoltzTraP2 interpolated the bands from 2119 irreducible k-points. The sums over the Fermi surface are at 300 K, without spin–orbit coupling. The plasma frequency is Drude's, unscreened. All electrons are taken to have one mean free path λ, which isn't calculated. Correlations that make electrons heavier are left out."], "structure": {"cell": {"a": 18.39, "b": 4.251, "c": 5.65, "beta": 100.19}, "sites": [["Sr", "2a", 0, 0, 0], ["Sr", "4i", 0.1602, 0, 0.5739], ["Ni", "4i", 0.2267, 0, 0.0775], ["In", "2d", 0, 0.5, 0.5], ["In", "4i", 0.3523, 0, 0.9292]], "relaxed_in": "r²SCAN", "starting_structure": "a calculated one from the Alexandria database"}, "values": {"plasma_frequency_eV": 3.83, "rms_fermi_velocity_1e5_m_per_s": 5.7, "resistivity_times_mean_free_path_1e-16_ohm_m2": 19.9, "lowest_plasma_frequency_eV": 2.89, "highest_plasma_frequency_eV": 4.36, "resistivity_times_mean_free_path_along_best_axis_1e-16_ohm_m2": 15.4, "resistivity_times_mean_free_path_along_worst_axis_1e-16_ohm_m2": 31.2}, "ground_state": {"method": "r²SCAN", "program": "dft", "energy_above_hull_meV_per_atom": 41, "magnetic_order": "none"}, "notes_on_the_results": {"notes": ["The plasma frequency is 4.36 eV along b, 4.09 along a and 2.89 normal to the ab plane, with a root mean square of 3.83. On their own k-mesh, these sums have 0.47 states per eV and atom at the Fermi level.", "The resistivity times λ is 15.4 × 10⁻¹⁶ Ω m² along b, 18.4 at 2° from a and 31.2 at 2° from the normal to the ab plane, with a harmonic mean of 19.9."]}, "run_times": {"this_property": ["r²SCAN single point with band energies, 8 runs (8 atoms, 225 k-points): from 11 s (bands at 104 k-points) to 28 s (bands at 1,059 k-points) on 16 vCPUs (AMD EPYC), summing to 3.0 min.", "BoltzTraP2, band interpolation and Boltzmann transport, 4 runs (8 atoms): from 4 s (5 bands, 104 irreducible k-points) to 25 s (6 bands, 2,119 irreducible k-points) on 4 vCPUs (AMD EPYC), summing to 39 s.", "Together these used 51 vCPU-minutes."]}}